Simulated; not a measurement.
{"formula": "CaRuF6", "space_group": "R-3", "property": "magnetic ordering temperature, exchange couplings and magnons", "method": {"name": "r²SCAN fit to collinear orders' energies, with a classical Monte Carlo", "program": "The DFT code and UppASD 6.0.2", "known_error": "On insulators in our tests, it came within a quarter of the measured ordering temperature for 8 of 17, and was mostly too high."}, "notes": ["These values belong to the calculated collinear order, which may well not be the real one, and another order would have others.", "The couplings are from the energies of collinear orders, with the relaxed crystal held. 14 runs were made, in cells of up to 32 atoms. The k-meshes have 40 to 98 points. The order's distortion, which is averaged out of the structure, is left out of these runs too. It lowers the calculated order, so the model can understate that order's stability and its ordering temperature.", "The Curie–Weiss temperature is much rougher than an ordering temperature, and can have the wrong sign where couplings compete.", "With the same couplings, quantum spins S would have mean-field and Curie–Weiss temperatures (S + 1)/S times as large as these classical ones.", "The remaining notes are on the crystal's structure and ground state.", "r²SCAN can choose the wrong magnetic order, or give one to a crystal that really has none."], "caution": "Some of these results are doubtful; see the notes after them.", "structure": {"cell": {"a": 5.289, "c": 14.831}, "sites": [["Ca", "3a", 0, 0, 0], ["Ru", "3b", 0, 0, 0.5], ["F", "18f", -0.0479, 0.3186, 0.9101]], "relaxed_in": "r²SCAN", "starting_structure": "a calculated one from the Open Quantum Materials Database"}, "values": {"curie_temperature_K": null}, "ground_state": {"method": "r²SCAN", "program": "dft", "energy_above_hull_meV_per_atom": 0, "magnetic_order": "ferromagnetic", "kind_of_order_is_decided_in_this_method": false}, "notes_on_the_results": {"notes": ["Those differ slightly, which adds to the error of any difference between the runs, and can by itself fail a check.", "The fit is too poor for any of the figures below to be given as a value. Such a misfit comes from couplings of more than two spins, from orbitals that are filled differently in different orders, or from longer couplings than could be fitted.", "They are fitted to E = −Σ J e·e over pairs of unit vectors, so a positive J favours parallel spins. There are 4 couplings, out to 9.2 Å, which take in those of longer bonds. Of the couplings, 2 are too small to tell from none, and taken as none. The fit misses the energies by 1.4 meV per spin, where those energies span 8.5 meV per spin. The spins are Ru 2.0 μB, by the orders' net moments.", "The chief couplings in meV, each with the first atom's number of such neighbours: Ru–Ru +0.99 (6 at 5.81 Å), −0.85 (6 at 9.16 Å).", "All of one atom's couplings add up to: Ru +0.86 meV.", "Cooled in UppASD, the model ends in a spiral with a period of about 16 Å, 2.7 meV per spin below this order. That gain is 86.4% of the cooled state's energy. In that state the Ru–Ru pairs at 5.81 Å that are parallel in this order have a mean cosine of +0.68, and the Ru–Ru pairs at 9.16 Å that are parallel in this order have a mean cosine of −0.45. The gain is under twice what the fit misses its own energies by, so it doesn't show which state is really lower.", "In a classical Monte Carlo (UppASD) the cooled state orders at 14 K, against 24 K in mean field. That state isn't the collinear order that was calculated. The Curie–Weiss temperature is +3.3 K for these classical spins.", "The remaining notes are on the crystal's structure and ground state.", "The magnetic order is undecided, since the lowest states are too close to rank with confidence.", "A distortion to a lower symmetry strains the crystal by up to 0.8% and shifts atoms by up to 0.03 Å, which is averaged out in the structure that is given.", "Without a U, the gap in r²SCAN of a compound with moments on an open d shell can be several times too narrow.", "The ground state leaves out spin–orbit coupling, which is strong on Ru, and can change or remove the moments, and with them the order and any gap."]}, "run_times": {"this_property": ["r²SCAN single point, 12 runs (spin-polarised): from 15 s (16 atoms, 72 k-points) to 42 s (32 atoms, 48 k-points) on 16 vCPUs (AMD EPYC), summing to 5.2 min.", "r²SCAN single point, 2 runs (16 atoms, 98 k-points, spin-polarised): 21 to 32 s each on 4 vCPUs (AMD EPYC).", "UppASD, classical Heisenberg Monte Carlo temperature scan with the model's ground state (1 spin and 6 couplings per cell, supercells of some thousands of spins): 35 s on 16 vCPUs (Intel Xeon).", "Together these used 95 vCPU-minutes."]}}